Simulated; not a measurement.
{"formula": "BiPO4", "space_group": "P2_1/c", "property": "point defect", "of": {"defect": "interstitial H"}, "method": {"name": "HSE06 supercell at one k-point, with the atoms held where r²SCAN left them after a search in PBEsol, and corrected for its size", "program": "VASP 6.6.1, with our DFT code for the band gap and the permittivities, and pydefect 0.10.1 for the correction", "known_error": "Hydrogen's levels were 0.09 eV from measured ones on average in eight semiconductors, though in wide gaps it came out deep where a shallow state is also seen."}, "notes": ["Charges from +1 to −1 were calculated, in a supercell of 72 atoms whose images lie 9.5 Å apart. There, at one mean-value k-point, away from Γ, VASP relaxed eleven defect structures with PBEsol, and then, with r²SCAN, the best at each charge that the defect held. A relaxation stops, often at its first step in the second functional, once it is predicted to gain under 4 meV more in the first or 8 meV in the second, and that gain is counted. One that runs out of steps may have up to 50 meV left. The size correction (after Kumagai and Oba) uses a static permittivity of 21 to 72 by axis.", "Only its likeliest places were calculated, so a lower one may have been missed. Only the nearest neighbours are listed, so longer bonds may be left out.", "In such a compound of Bi, HSE06's gap may be too wide as well as too narrow, and the levels' depths err with it.", "The remaining notes are on the crystal's structure and ground state.", "With spin–orbit coupling a gap in r²SCAN is usually too narrow, so it needn't be nearer the real one than the gap without."], "structure": {"cell": {"a": 6.486, "b": 6.966, "c": 8.172, "beta": 126.43}, "sites": [["Bi", "4e", 0.1979, 0.1429, 0.2858], ["P", "4e", 0.315, 0.6623, 0.2018], ["O", "4e", 0.1418, 0.6577, 0.6233], ["O", "4e", 0.1814, 0.5067, 0.2393], ["O", "4e", 0.3542, 0.6014, 0.0376], ["O", "4e", 0.4072, 0.2042, 0.1155]], "relaxed_in": "r²SCAN", "starting_structure": "a calculated one from the Materials Project"}, "values": {"host_band_gap_eV": 5.33, "stable_charges": [1, -1], "transition_levels": [{"charges": "+1/-1", "above_valence_band_eV": 4.44, "below_conduction_band_eV": 0.89}]}, "ground_state": {"method": "r²SCAN", "program": "our DFT code", "energy_above_hull_meV_per_atom": 0, "magnetic_order": "none"}, "notes_on_the_results": {"notes": ["VASP then ran HSE06 on four of the defect's structures and on the perfect cell, with the atoms held. Those are the states that were stable in r²SCAN or might become so, and the hybrid hasn't tested any other charge. The valence-band top is the perfect cell's highest level, moved by r²SCAN's step from its k-point to the true top, and the gap of 5.3 eV is HSE06's by our DFT code. These values leave out spin–orbit coupling, which narrows the ground state's gap by 0.70 eV.", "As the Fermi level rises through the gap, the defect's charge goes from +1 to −1. (+1/−1) lies 4.44 eV above the valence-band top and 0.89 eV below the conduction-band bottom. It takes more than one electron at once (negative U), and there the charge 0 lies 0.69 eV higher.", "Counting from the valence-band top, the study from r²SCAN's energies, in the same gap, has (+1/−1) at 4.31 eV.", "At a charge of +1, it has 2 O at 1.14 to 1.30 Å. At a charge of −1, it has 1 P at 1.42 Å.", "The remaining notes are on the crystal's structure and ground state.", "Without spin–orbit coupling, a wide gap in r²SCAN of an oxide of Bi is typically within about 10% of the measured edge of absorption."]}, "run_times": {"this_property": ["Our DFT code, r²SCAN single point (24 atoms, 36 k-points): 11 s on 4 vCPUs (AMD EPYC).", "Our DFT code, HSE06 single point with band energies (24 atoms, 3×3×3 k-mesh, bands at 4 k-points): 81 s on 16 vCPUs (Intel Xeon).", "Our DFT code, r²SCAN single point with band energies (24 atoms, 72 k-points, bands at 4 k-points): 9 s on 16 vCPUs (Intel Xeon).", "Our DFT code, r²SCAN DFPT Γ-point phonons, permittivity and Born charges with their ground state (24 atoms, 36 k-points, further k-points of its own for the field's response): 58 s on 16 vCPUs (AMD EPYC).", "pydefect, finite-size charge corrections, 16 runs: 2 to 4 s each on 4 vCPUs, summing to 45 s.", "Its runs, timed or not, include those on the perfect crystal, and the semilocal search for the defect's structures."]}}